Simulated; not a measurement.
{"formula": "CoAlW2O8", "space_group": "P-1", "property": "refractive index and optical absorption", "method": {"name": "r²SCAN+U by independent particles, moved to HSE06's gap, without excitons, local fields, phonons or spin–orbit coupling", "program": "dft", "known_error": "We have no test on magnets, and in our tests on 54 other crystals with direct gaps over 1.2 eV, it missed the refractive index measured below the gap by 3% on average."}, "notes": ["Those differ slightly, which adds to the error of any difference between the runs, and can by itself fail a check.", "In a magnet one shift for all transitions is crude, and those within an ion's own shell, which colour many such crystals, are missing. If p, d or f levels of W form a band edge, spin–orbit coupling mixes them, which can brighten a weak or forbidden transition, though not one that parity forbids, and can shrink the spread between polarisations.", "Spin–orbit coupling, which is left out, may change the gap and this spectrum.", "The onsets share the error of HSE06's gap. In our tests on 44 magnetic insulators of 3d metals, HSE06 missed the measured gap, mostly an edge of absorption, by 0.7 eV on average, and was usually too wide.", "The remaining notes are on the crystal's structure and ground state.", "The gap in r²SCAN+U may be too narrow, but a U on Mo or W can also open a gap in a crystal that is really a metal.", "The magnetic orders were compared without spin–orbit coupling, which is strong on W, and can change which is lowest.", "r²SCAN+U can choose the wrong magnetic order, or give one to a crystal that really has none."], "caution": "Some of these results are doubtful; see the notes after them.", "structure": {"cell": {"a": 4.993, "b": 5.557, "c": 9.071, "alpha": 90.46, "beta": 89.26, "gamma": 89.06}, "sites": [["Co", "2i", 0.2441, 0.1468, 0.2602], ["Al", "2i", 0.2549, 0.1577, 0.7409], ["W", "2i", 0.2446, 0.6777, 0.9969], ["W", "2i", 0.2444, 0.6625, 0.4962], ["O", "2i", 0.0641, 0.384, 0.1108], ["O", "2i", 0.0696, 0.8604, 0.1352], ["O", "2i", 0.0837, 0.3799, 0.6235], ["O", "2i", 0.1208, 0.8888, 0.6328], ["O", "2i", 0.3843, 0.8955, 0.8745], ["O", "2i", 0.4102, 0.3839, 0.3923], ["O", "2i", 0.4246, 0.3835, 0.8906], ["O", "2i", 0.425, 0.8665, 0.356]], "relaxed_in": "r²SCAN+U (U = 2.3 eV on Co and 3 eV on W)", "starting_structure": "a calculated one from the Materials Project"}, "values": {"refractive_index_at_long_wavelengths": 2.4, "electronic_permittivity": 5.75, "refractive_index_at_589_nm": 2.47, "refractive_index_at_589_nm_by_polarisation": {"at 35° from b": 2.38, "at 46° from c": 2.5, "at 31° from a": 2.53}, "birefringence_at_long_wavelengths": 0.118, "birefringence_at_589_nm": 0.147, "abbe_number": null, "onset_of_direct_absorption_at_1_per_μm_eV": 1.21, "onset_above_band_gap_eV": 0.23, "onset_of_direct_absorption_at_10_per_μm_eV": 3.24, "direct_absorption_at_589_nm_per_μm": 1.6, "efficiency_of_an_ideal_solar_cell_0.5_μm_thick_by_direct_absorption_percent": 22.4}, "ground_state": {"method": "r²SCAN+U", "program": "dft", "energy_above_hull_meV_per_atom": 52, "magnetic_order": "antiferromagnetic"}, "notes_on_the_results": {"notes": ["Every transition is moved down by 0.10 eV, which makes the least direct gap 1.05 eV, as in HSE06. The band gap in HSE06 is 0.98 eV, and without phonons nothing is absorbed between the two.", "The transition across r²SCAN+U's least direct gap is forbidden or nearly so: its Kane energy 2|p|²/m is under 0.01 eV. No transition at that point up to 3.0 eV higher has a mean Kane energy of 1 eV.", "Some polarisation reaches 1 per μm at 1.08 eV, and each has done so by 1.49 eV. But they don't all reach it at once until 1.79 eV.", "Up to 8 eV, the mean ε₂, smoothed by 0.1 eV, has peaks of 0.69 at 2.0 eV and 5.8 at 5.1 eV.", "Light of 589 nm lies above the direct gap, so the index there is the real part of a complex one, which we haven't tested and which can change fast with the wavelength. The mean index rises by 0.1934 from 656 to 486 nm, for an Abbe number of 7.6, which doesn't count, since the crystal absorbs at or near those wavelengths.", "Sunlight (AM1.5G) offers 49.4 mA/cm² above the band gap of 0.98 eV, of which a film 500 nm thick on a mirror, with no reflection at its front, absorbs 35.7 by direct transitions. With only the radiative loss of a perfect absorber with that gap, a film's efficiency would be 22.4%.", "HSE06 can hold up moments and open a false gap in a compound of a 4d or 5d metal that is really a metal, as many ruthenates and molybdates are.", "The remaining notes are on the crystal's structure and ground state.", "A U works against bonds between atoms of Mo or W, and favours moments in their place. In this crystal, atoms of Mo or W have moments, and their polyhedra share edges or faces. Not all such neighbours really bond. But if these do, their moments, their couplings and the gap may be false, and a form with shorter bonds may be more stable. An oxide may also seem much more stable than it is: of 36 with such moments, the U lowered the energy above the hull in 28, and by over 100 meV per atom in 11."]}, "run_times": {"this_property": ["HSE06 single point with band energies (48 atoms, 18 k-points, bands at 7 k-points, spin-polarised): 1.9 min on 32 vCPUs (AMD EPYC).", "PBEsol+U single point, 2 runs (48 atoms, 6 k-points, spin-polarised): 16 to 23 s each on 4 vCPUs (AMD EPYC).", "PBEsol+U search for the lowest filling of the orbitals (48 atoms, 6 k-points, spin-polarised, light settings): 4.9 min on 4 vCPUs (AMD EPYC).", "HSE06 single point with band energies (48 atoms, 18 k-points, bands at 7 k-points, spin-polarised): 20 min on 32 vCPUs (AMD EPYC).", "r²SCAN+U single point with independent-particle optics, 2 runs (48 atoms, 80 k-points, spin-polarised): 6.4 min (1 k-point for the optics, 118 empty bands) and 2.1 h (180 empty bands, k·p interpolation between the k-points) on 16 vCPUs.", "Together these used 47 vCPU-hours."]}}